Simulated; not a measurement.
{"material": "β-Al₁.₅In₀.₂₅Ga₀.₂₅O₃/β-AlGaO₃ on β-Al₁.₅In₀.₂₅Ga₀.₂₅O₃(010)", "family": "junctions of β-Ga₂O₃'s alloys", "design": {"substrate": "beta-Al1.5In0.25Ga0.25O3", "face": "010", "first": "beta-Al1.5In0.25Ga0.25O3", "second": "beta-AlGaO3"}, "junction": "β-Al₁.₅In₀.₂₅Ga₀.₂₅O₃/β-AlGaO₃ on β-Al₁.₅In₀.₂₅Ga₀.₂₅O₃(010)", "structure": "β-gallia", "substrate": "β-Al₁.₅In₀.₂₅Ga₀.₂₅O₃", "face": "(010)", "method": {"program": "dft", "version": "0.2.0 for most permittivities and relaxations of superlattices", "settings": "PAW at 520 eV. Each layer is relaxed in r²SCAN as a strained bulk crystal. Its band edges are those of a dielectric-dependent hybrid, which is PBE0 with its share of exact exchange set once to the inverse of the layer's electronic permittivity in r²SCAN. r²SCAN adds the shifts from a finer k-mesh and from spin–orbit coupling. The potentials at the atoms of an r²SCAN superlattice line up the two layers, whose middles are held while the interfaces relax, and the barriers are the mean of its two interfaces'."}, "check_against_measurements": {"summary": "The barrier for electrons was compared with 10 measured junctions of β-(Al,Ga)₂O₃ on β-Ga₂O₃ (Bhuiyan et al., 2020, 2021 and 2023; Wakabayashi et al., 2018), each a valence offset from photoemission plus measured gaps, with up to 52% Al, which was rounded to eighths. Its mean error was 0.07 eV in a value and 0.12 eV in a change between two junctions, but nine of the ten come from one laboratory and are uncertain by 0.15 to 0.2 eV, and four are on (100), which isn't offered here since its calculated value depends by up to 0.2 eV on where the alloy's cell is cut. The barrier for holes, on which the type of alignment rests, failed its check, and the face's effect, alloys with In or more Al, other substrates and the gaps are unchecked.", "properties": {"barrier for electrons": {"bar": "met", "least_change_taken_as_resolved": "0.2 eV"}}, "failed": {"barrier for holes": "an error in a change of 0.133 eV, against a bar of 0.06 and 0.125 for predicting no change"}}, "warnings": "An alloy is one small ordered cell, the interfaces are undoped, and the atoms don't vibrate. Whether a layer could be grown, or would relax its strain, separate or take another structure, is untested.", "definitions": "The barrier for electrons is the second layer's conduction edge less the first's, and that for holes is the first's valence edge less the second's. Of the four methods, the last is the result, and the only one that the check against measurements speaks of. The substrate only sets the lattice in the plane. Strain is positive under tension, against a lattice that in an alloy is interpolated linearly between calculated ones.", "barriers_from_the_first_layer_into_the_second_eV": {"r²SCAN": {"electrons": 0.141, "holes": -0.092}, "HSE06": {"electrons": 0.196, "holes": -0.085}, "dielectric-dependent hybrid": {"electrons": 0.161, "holes": -0.179}, "that hybrid with spin–orbit coupling": {"electrons": 0.16, "holes": -0.179}}, "calculated_alignment": "staggered (type II)", "layers": [{"material": "β-Al₁.₅In₀.₂₅Ga₀.₂₅O₃", "is_an_ordered_model_of_an_alloy": true, "strains_along_the_cell_vectors_in_the_plane_percent": [0.0, 0.0], "principal_strains_in_the_plane_percent": [0.0, 0.0], "strain_along_the_growth_percent": 0.08, "mean_bonds_A": {"In–O": 2.127, "Al–O": 1.948, "Al–O in tetrahedra": 1.778, "Ga–O in tetrahedra": 1.824}, "electronic_permittivity_r2scan": 3.21, "share_of_exact_exchange": 0.312, "orbitals_of_the_edges_r2scan": {"valence": {"O 2p": 0.978, "Al 3p": 0.013}, "conduction": {"O 2s": 0.277, "O 2p": 0.119, "In 5s": 0.218, "Al 3s": 0.197, "Al 3p": 0.02, "Ga 4s": 0.159, "Ga 4p": 0.006}}, "gap_eV": {"r²SCAN": 3.889, "HSE06": 4.978, "dielectric-dependent hybrid": 6.357, "that hybrid with spin–orbit coupling": 6.358}, "structure_before_relaxing_A": {"symbols": ["O", "O", "O", "O", "O", "O", "O", "O", "O", "O", "O", "O", "In", "Al", "Al", "Al", "Al", "Al", "Ga", "Al"], "cell": [[5.719, 0.0, 0.0], [-2.825538, 11.7665, 0.0], [0.0, 0.0, 2.989]], "positions": [[0.162876, 1.941473, 0.0], [2.730979, 2.035605, 0.0], [0.068316, 5.836184, 0.0], [2.825146, 5.930316, 0.0], [0.162483, 9.730896, 0.0], [2.730585, 9.825028, 0.0], [4.237915, 0.047066, 1.4945], [1.575252, 3.847646, 1.4945], [4.143355, 3.941778, 1.4945], [-1.249893, 7.824723, 1.4945], [1.31821, 7.918855, 1.4945], [-1.344453, 11.719434, 1.4945], [2.962551, 4.00061, 0.0], [-0.069089, 7.76589, 0.0], [1.34368, 1.88264, 1.4945], [1.549782, 9.88386, 1.4945], [4.292307, 1.058985, 0.0], [-1.398845, 10.707515, 0.0], [0.013924, 4.824265, 1.4945], [2.879537, 6.942235, 1.4945]]}, "structure_after_relaxing_A": {"symbols": ["O", "O", "O", "O", "O", "O", "O", "O", "O", "O", "O", "O", "In", "Al", "Al", "Al", "Al", "Al", "Ga", "Al"], "cell": [[5.719, 0.0, 0.0], [-2.825538, 11.7665, 0.0], [0.0, 0.0, 2.991377]], "positions": [[0.130026, 1.704424, -0.0], [2.676046, 1.827926, -0.0], [0.146342, 5.991405, 0.0], [2.881606, 6.191232, 0.0], [0.140126, 9.754584, 0.0], [2.70518, 9.880491, 0.0], [4.210912, 0.00256, 1.495688], [1.424695, 3.702192, 1.495688], [4.318171, 3.898916, 1.495688], [-1.184681, 7.866078, 1.495688], [1.354309, 8.023661, 1.495688], [-1.382546, 11.601289, 1.495688], [2.917899, 4.030094, 0.0], [-0.014992, 7.859652, 0.0], [1.282607, 1.700144, 1.495688], [1.525015, 9.928914, 1.495688], [4.250602, 0.947341, -0.0], [-1.425714, 10.669448, -0.0], [0.052796, 4.944843, 1.495688], [2.926214, 7.139809, 1.495688]]}}, {"material": "β-AlGaO₃", "is_an_ordered_model_of_an_alloy": true, "strains_along_the_cell_vectors_in_the_plane_percent": [0.09, 0.58], "principal_strains_in_the_plane_percent": [-0.03, 0.89], "strain_along_the_growth_percent": -1.01, "mean_bonds_A": {"Al–O": 1.93, "Ga–O in tetrahedra": 1.843}, "electronic_permittivity_r2scan": 3.34, "share_of_exact_exchange": 0.299, "orbitals_of_the_edges_r2scan": {"valence": {"O 2p": 0.981, "Ga 4p": 0.007}, "conduction": {"O 2s": 0.308, "O 2p": 0.06, "Al 3s": 0.196, "Ga 4s": 0.426, "Ga 4p": 0.009}}, "gap_eV": {"r²SCAN": 3.937, "HSE06": 5.089, "dielectric-dependent hybrid": 6.338, "that hybrid with spin–orbit coupling": 6.339}, "structure_before_relaxing_A": {"symbols": ["O", "O", "O", "O", "O", "O", "O", "O", "O", "O", "O", "O", "Al", "Al", "Al", "Al", "Ga", "Ga", "Ga", "Ga"], "cell": [[5.719, 0.0, 0.0], [-2.825538, 11.7665, 0.0], [0.0, 0.0, 2.966434]], "positions": [[0.162876, 1.941473, 0.0], [2.730979, 2.035605, 0.0], [0.068316, 5.836184, 0.0], [2.825146, 5.930316, 0.0], [0.162483, 9.730896, 0.0], [2.730585, 9.825028, 0.0], [4.237915, 0.047066, 1.483217], [1.575252, 3.847646, 1.483217], [4.143355, 3.941778, 1.483217], [-1.249893, 7.824723, 1.483217], [1.31821, 7.918855, 1.483217], [-1.344453, 11.719434, 1.483217], [2.962551, 4.00061, 0.0], [-0.069089, 7.76589, 0.0], [1.34368, 1.88264, 1.483217], [1.549782, 9.88386, 1.483217], [4.292307, 1.058985, 0.0], [-1.398845, 10.707515, 0.0], [0.013924, 4.824265, 1.483217], [2.879537, 6.942235, 1.483217]]}, "structure_after_relaxing_A": {"symbols": ["O", "O", "O", "O", "O", "O", "O", "O", "O", "O", "O", "O", "Al", "Al", "Al", "Al", "Ga", "Ga", "Ga", "Ga"], "cell": [[5.719, 0.0, 0.0], [-2.825538, 11.7665, 0.0], [0.0, 0.0, 2.943851]], "positions": [[0.201517, 1.933458, 0.0], [2.720765, 2.064143, 0.0], [0.066656, 5.906471, 0.0], [2.826806, 5.86003, 0.0], [0.172696, 9.702357, 0.0], [2.691944, 9.833043, 0.0], [4.239575, -0.02322, 1.471926], [1.585465, 3.819107, 1.471926], [4.104714, 3.949792, 1.471926], [-1.211252, 7.816708, 1.471926], [1.307996, 7.947394, 1.471926], [-1.346113, 11.789721, 1.471926], [2.934928, 3.997134, 0.0], [-0.041466, 7.769367, -0.0], [1.371303, 1.886116, 1.471926], [1.522159, 9.880384, 1.471926], [4.305431, 1.064987, 0.0], [-1.411969, 10.701513, -0.0], [0.0008, 4.818263, 1.471926], [2.892661, 6.948238, 1.471926]]}}], "superlattice": {"thicknesses_A": {"β-Al₁.₅In₀.₂₅Ga₀.₂₅O₃": 10.5, "β-AlGaO₃": 10.3}, "atoms_held": [2, 5, 9, 12, 16, 19, 22, 25, 29, 32, 36, 39, 44, 47, 50, 53, 58, 61, 64, 67, 71, 74, 78, 81, 85, 88, 93, 96, 100, 103, 107, 110, 113, 116, 121, 124, 127, 130, 135, 138], "structure_before_relaxing_A": {"symbols": ["O", "O", "O", "O", "O", "O", "O", "O", "O", "O", "O", "O", "O", "O", "O", "O", "O", "O", "O", "O", "O", "O", "O", "O", "O", "O", "O", "O", "O", "O", "O", "O", "O", "O", "O", "O", "O", "O", "O", "O", "O", "O", "In", "In", "In", "In", "Al", "Al", "Al", "Al", "Al", "Al", "Al", "Al", "Al", "Al", "Al", "Al", "Al", "Al", "Al", "Al", "Al", "Ga", "Ga", "Ga", "Al", "Al", "Al", "Al", "O", "O", "O", "O", "O", "O", "O", "O", "O", "O", "O", "O", "O", "O", "O", "O", "O", "O", "O", "O", "O", "O", "O", "O", "O", "O", "O", "O", "O", "O", "O", "O", "O", "O", "O", "O", "O", "O", "O", "O", "O", "O", "Al", "Al", "Al", "Al", "Al", "Al", "Al", "Al", "Al", "Al", "Al", "Al", "Al", "Al", "Ga", "Ga", "Ga", "Ga", "Ga", "Ga", "Ga", "Ga", "Ga", "Ga", "Ga", "Ga", "Ga", "Ga"], "cell": [[5.719, 0.0, 0.0], [-2.825538, 11.7665, 0.0], [0.0, 0.0, 20.773298]], "positions": [[0.130026, 1.704424, 0.0], [0.130026, 1.704424, 2.991377], [0.130026, 1.704424, 5.982754], [0.130026, 1.704424, 8.974131], [2.676046, 1.827926, 2.991377], [2.676046, 1.827926, 5.982754], [2.676046, 1.827926, 8.974131], [0.146342, 5.991405, 0.0], [0.146342, 5.991405, 2.991377], [0.146342, 5.991405, 5.982754], [0.146342, 5.991405, 8.974131], [2.881606, 6.191232, 2.991377], [2.881606, 6.191232, 5.982754], [2.881606, 6.191232, 8.974131], [0.140126, 9.754584, 0.0], [0.140126, 9.754584, 2.991377], [0.140126, 9.754584, 5.982754], [0.140126, 9.754584, 8.974131], [2.70518, 9.880491, 2.991377], [2.70518, 9.880491, 5.982754], [2.70518, 9.880491, 8.974131], [4.210912, 0.00256, 1.495688], [4.210912, 0.00256, 4.487065], [4.210912, 0.00256, 7.478442], [1.424695, 3.702192, 1.495688], [1.424695, 3.702192, 4.487065], [1.424695, 3.702192, 7.478442], [1.424695, 3.702192, 10.469819], [4.318171, 3.898916, 1.495688], [4.318171, 3.898916, 4.487065], [4.318171, 3.898916, 7.478442], [-1.184681, 7.866078, 1.495688], [-1.184681, 7.866078, 4.487065], [-1.184681, 7.866078, 7.478442], [-1.184681, 7.866078, 10.469819], [1.354309, 8.023661, 1.495688], [1.354309, 8.023661, 4.487065], [1.354309, 8.023661, 7.478442], [-1.382546, 11.601289, 1.495688], [-1.382546, 11.601289, 4.487065], [-1.382546, 11.601289, 7.478442], [-1.382546, 11.601289, 10.469819], [2.917899, 4.030094, 0.0], [2.917899, 4.030094, 2.991377], [2.917899, 4.030094, 5.982754], [2.917899, 4.030094, 8.974131], [-0.014992, 7.859652, 2.991377], [-0.014992, 7.859652, 5.982754], [-0.014992, 7.859652, 8.974131], [1.282607, 1.700144, 1.495688], [1.282607, 1.700144, 4.487065], [1.282607, 1.700144, 7.478442], [1.525015, 9.928914, 1.495688], [1.525015, 9.928914, 4.487065], [1.525015, 9.928914, 7.478442], [1.525015, 9.928914, 10.469819], [4.250602, 0.947341, 0.0], [4.250602, 0.947341, 2.991377], [4.250602, 0.947341, 5.982754], [4.250602, 0.947341, 8.974131], [-1.425714, 10.669448, 2.991377], [-1.425714, 10.669448, 5.982754], [-1.425714, 10.669448, 8.974131], [0.052796, 4.944843, 1.495688], [0.052796, 4.944843, 4.487065], [0.052796, 4.944843, 7.478442], [2.926214, 7.139809, 1.495688], [2.926214, 7.139809, 4.487065], [2.926214, 7.139809, 7.478442], [2.926214, 7.139809, 10.469819], [0.201517, 1.933458, 11.941745], [0.201517, 1.933458, 14.885596], [0.201517, 1.933458, 17.829447], [2.720765, 2.064143, 11.941745], [2.720765, 2.064143, 14.885596], [2.720765, 2.064143, 17.829447], [2.720765, 2.064143, -0.0], [0.066656, 5.906471, 11.941745], [0.066656, 5.906471, 14.885596], [0.066656, 5.906471, 17.829447], [2.826806, 5.86003, 11.941745], [2.826806, 5.86003, 14.885596], [2.826806, 5.86003, 17.829447], [2.826806, 5.86003, -0.0], [0.172696, 9.702357, 11.941745], [0.172696, 9.702357, 14.885596], [0.172696, 9.702357, 17.829447], [2.691944, 9.833043, 11.941745], [2.691944, 9.833043, 14.885596], [2.691944, 9.833043, 17.829447], [2.691944, 9.833043, -0.0], [1.414037, 11.74328, 10.46982], [1.414037, 11.74328, 13.413671], [1.414037, 11.74328, 16.357522], [1.414037, 11.74328, 19.301373], [1.585465, 3.819107, 13.413671], [1.585465, 3.819107, 16.357522], [1.585465, 3.819107, 19.301373], [4.104714, 3.949792, 10.46982], [4.104714, 3.949792, 13.413671], [4.104714, 3.949792, 16.357522], [4.104714, 3.949792, 19.301373], [-1.211252, 7.816708, 13.413671], [-1.211252, 7.816708, 16.357522], [-1.211252, 7.816708, 19.301373], [1.307996, 7.947394, 10.46982], [1.307996, 7.947394, 13.413671], [1.307996, 7.947394, 16.357522], [1.307996, 7.947394, 19.301373], [1.479425, 0.023221, 13.413671], [1.479425, 0.023221, 16.357522], [1.479425, 0.023221, 19.301373], [2.934928, 3.997134, 11.941745], [2.934928, 3.997134, 14.885596], [2.934928, 3.997134, 17.829447], [-0.041466, 7.769367, 11.941745], [-0.041466, 7.769367, 14.885596], [-0.041466, 7.769367, 17.829447], [-0.041466, 7.769367, -0.0], [1.371303, 1.886116, 10.46982], [1.371303, 1.886116, 13.413671], [1.371303, 1.886116, 16.357522], [1.371303, 1.886116, 19.301373], [1.522159, 9.880384, 13.413671], [1.522159, 9.880384, 16.357522], [1.522159, 9.880384, 19.301373], [4.305431, 1.064987, 11.941745], [4.305431, 1.064987, 14.885596], [4.305431, 1.064987, 17.829447], [-1.411969, 10.701513, 11.941745], [-1.411969, 10.701513, 14.885596], [-1.411969, 10.701513, 17.829447], [-1.411969, 10.701513, -0.0], [0.0008, 4.818263, 10.46982], [0.0008, 4.818263, 13.413671], [0.0008, 4.818263, 16.357522], [0.0008, 4.818263, 19.301373], [2.892661, 6.948238, 13.413671], [2.892661, 6.948238, 16.357522], [2.892661, 6.948238, 19.301373]]}, "structure_after_relaxing_A": {"symbols": ["O", "O", "O", "O", "O", "O", "O", "O", "O", "O", "O", "O", "O", "O", "O", "O", "O", "O", "O", "O", "O", "O", "O", "O", "O", "O", "O", "O", "O", "O", "O", "O", "O", "O", "O", "O", "O", "O", "O", "O", "O", "O", "In", "In", "In", "In", "Al", "Al", "Al", "Al", "Al", "Al", "Al", "Al", "Al", "Al", "Al", "Al", "Al", "Al", "Al", "Al", "Al", "Ga", "Ga", "Ga", "Al", "Al", "Al", "Al", "O", "O", "O", "O", "O", "O", "O", "O", "O", "O", "O", "O", "O", "O", "O", "O", "O", "O", "O", "O", "O", "O", "O", "O", "O", "O", "O", "O", "O", "O", "O", "O", "O", "O", "O", "O", "O", "O", "O", "O", "O", "O", "Al", "Al", "Al", "Al", "Al", "Al", "Al", "Al", "Al", "Al", "Al", "Al", "Al", "Al", "Ga", "Ga", "Ga", "Ga", "Ga", "Ga", "Ga", "Ga", "Ga", "Ga", "Ga", "Ga", "Ga", "Ga"], "cell": [[5.719, 0.0, 0.0], [-2.825538, 11.7665, 0.0], [0.0, 0.0, 20.773298]], "positions": [[0.1317, 1.781351, 0.014776], [0.121144, 1.733029, 3.008307], [0.130026, 1.704424, 5.982754], [0.130303, 1.781853, 8.969543], [2.677523, 1.839933, 3.008337], [2.676046, 1.827926, 5.982754], [2.694499, 1.861481, 8.972898], [0.100758, 5.936461, -0.022138], [0.14371, 5.979835, 2.986123], [0.146342, 5.991405, 5.982754], [0.106384, 5.933248, 9.006179], [2.884594, 6.18172, 3.017871], [2.881606, 6.191232, 5.982754], [2.863933, 6.168355, 8.92676], [0.179804, 9.717688, 0.022456], [0.140398, 9.752877, 2.992551], [0.140126, 9.754584, 5.982754], [0.13098, 9.729604, 8.982851], [2.708157, 9.865745, 2.99713], [2.70518, 9.880491, 5.982754], [2.714229, 9.8683, 8.960317], [4.224714, 0.004436, 1.514612], [4.210912, 0.00256, 4.487065], [4.216103, 0.002451, 7.476533], [1.451961, 3.703968, 1.481293], [1.424695, 3.702192, 4.487065], [1.448169, 3.709427, 7.499976], [1.51699, 3.762886, 10.592457], [4.336069, 3.864881, 1.482865], [4.318171, 3.898916, 4.487065], [4.315714, 3.893849, 7.498302], [-1.185375, 7.85798, 1.509397], [-1.184681, 7.866078, 4.487065], [-1.183, 7.855826, 7.478398], [-1.222945, 7.811409, 10.469382], [1.342724, 8.000334, 1.524591], [1.354309, 8.023661, 4.487065], [1.347267, 8.016209, 7.474244], [-1.383917, 11.660358, 1.566671], [-1.382546, 11.601289, 4.487065], [-1.381656, 11.616735, 7.472324], [-1.365792, 11.690152, 10.394758], [2.967208, 4.019577, -0.046812], [2.930195, 4.034778, 2.979886], [2.917899, 4.030094, 5.982754], [2.954677, 4.04564, 9.03569], [-0.010866, 7.847385, 2.996225], [-0.014992, 7.859652, 5.982754], [-0.033337, 7.816675, 8.983958], [1.282112, 1.746122, 1.52203], [1.282607, 1.700144, 4.487065], [1.290913, 1.726956, 7.46939], [1.512066, 9.917674, 1.517144], [1.525015, 9.928914, 4.487065], [1.52415, 9.920323, 7.478658], [1.521026, 9.894636, 10.441809], [4.270461, 0.971776, 0.03991], [4.250066, 0.961417, 3.003803], [4.250602, 0.947341, 5.982754], [4.268619, 0.973475, 8.95012], [-1.426931, 10.661332, 3.008609], [-1.425714, 10.669448, 5.982754], [-1.421257, 10.672459, 8.95606], [0.066332, 4.923832, 1.494071], [0.052796, 4.944843, 4.487065], [0.06145, 4.932664, 7.478827], [2.923683, 7.143563, 1.541004], [2.926214, 7.139809, 4.487065], [2.923265, 7.141323, 7.465226], [2.901273, 7.039251, 10.453565], [0.20692, 1.843296, 11.935225], [0.201517, 1.933458, 14.885596], [0.199641, 1.87056, 17.822346], [2.712213, 2.032125, 11.95038], [2.720765, 2.064143, 14.885596], [2.712529, 2.038741, 17.819618], [2.694656, 1.853051, 0.014499], [0.097421, 5.950967, 11.973412], [0.066656, 5.906471, 14.885596], [0.093029, 5.952916, 17.793685], [2.831368, 5.919106, 11.838229], [2.826806, 5.86003, 14.885596], [2.829148, 5.881504, 17.866966], [2.858718, 6.120446, 0.123904], [0.17352, 9.703792, 11.9352], [0.172696, 9.702357, 14.885596], [0.176449, 9.715549, 17.818654], [2.679358, 9.835946, 11.928499], [2.691944, 9.833043, 14.885596], [2.6827, 9.828505, 17.83558], [2.677539, 9.819368, 0.028513], [1.398917, 11.748576, 10.404268], [1.411285, 11.737624, 13.411579], [1.414037, 11.74328, 16.357522], [1.409008, 11.748353, 19.358751], [1.580777, 3.822123, 13.417084], [1.585465, 3.819107, 16.357522], [1.520452, 3.766729, 19.175595], [4.210934, 3.919349, 10.680856], [4.095814, 3.975888, 13.440342], [4.104714, 3.949792, 16.357522], [4.217406, 3.921106, 19.088544], [-1.218273, 7.818535, 13.41382], [-1.211252, 7.816708, 16.357522], [-1.185029, 7.859117, 19.3022], [1.347165, 7.967266, 10.452891], [1.311067, 7.951816, 13.41626], [1.307996, 7.947394, 16.357522], [1.302124, 7.981724, 19.302056], [1.485384, 0.000959, 13.403257], [1.479425, 0.023221, 16.357522], [1.46521, -0.037857, 19.307678], [2.918677, 3.994217, 12.00137], [2.934928, 3.997134, 14.885596], [2.925722, 3.983855, 17.768819], [-0.041391, 7.797222, 11.940527], [-0.041466, 7.769367, 14.885596], [-0.031123, 7.799262, 17.819555], [-0.024158, 7.814472, 0.018399], [1.329357, 1.788232, 10.439837], [1.369708, 1.85707, 13.403597], [1.371303, 1.886116, 16.357522], [1.324832, 1.806465, 19.312081], [1.522928, 9.880815, 13.414607], [1.522159, 9.880384, 16.357522], [1.515455, 9.898689, 19.312247], [4.287865, 1.031813, 11.914947], [4.305431, 1.064987, 14.885596], [4.290019, 1.041759, 17.850702], [-1.419104, 10.687241, 11.923782], [-1.411969, 10.701513, 14.885596], [-1.420293, 10.68751, 17.815964], [-1.424041, 10.676429, 0.028128], [0.028601, 4.872551, 10.512331], [-0.003301, 4.827802, 13.416456], [0.0008, 4.818263, 16.357522], [0.033433, 4.873517, 19.24954], [2.88911, 6.936505, 13.386374], [2.892661, 6.948238, 16.357522], [2.905068, 7.036908, 19.308345]]}}, "run_times": ["r²SCAN relaxation of a strained layer in the DFT code, 2 runs (20 atoms): 18 to 33 s each on 16 vCPUs (AMD EPYC).", "r²SCAN bands and permittivity of a strained layer in the DFT code, 2 runs (20 atoms): 63 to 115 s each on 16 vCPUs (AMD EPYC, Intel Xeon).", "r²SCAN, HSE06, dielectric-dependent hybrid and spin–orbit levels of a strained layer in the DFT code, 2 runs (20 atoms): 56 to 78 s each on 16 vCPUs (AMD EPYC).", "r²SCAN relaxation of the superlattice (140 atoms): 103 s on 16 vCPUs (AMD EPYC)."]}